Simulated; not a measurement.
{"formula": "CuAl5S8", "space_group": "F-43m", "property": "piezoelectric response", "method": {"name": "r²SCAN, from the Berry phases and stresses of strained cells, the Born charges and the vibrations at Γ, at 0 K", "program": "dft", "known_error": "In our tests of r²SCAN on three crystals like wurtzite, d₃₃ was 2 to 20% from the measured one, and a soft crystal's coefficients, or those whose electrons' and atoms' parts largely cancel, can be much further off."}, "notes": ["The coefficients are the independent ones of one domain, in Voigt's notation, with x along a and y in the plane of a and b. e is for a held strain, and d for a free crystal. Both change sign in the inverted crystal.", "The remaining notes are on the crystal's structure and ground state.", "r²SCAN puts Cu's and Ag's filled d levels too high, so such a compound's gap is typically 0.6 to 1.1 eV too narrow, and can close."], "caution": "Some of these results are doubtful; see the notes after them.", "structure": {"cell": {"a": 9.956}, "sites": [["Cu", "4a", 0, 0, 0], ["Al", "4c", 0.25, 0.25, 0.25], ["Al", "16e", 0.6317, 0.6317, 0.6317], ["S", "16e", 0.3832, 0.3832, 0.3832], ["S", "16e", 0.8683, 0.8683, 0.8683]], "relaxed_in": "r²SCAN", "starting_structure": "a calculated one from the Materials Project"}, "values": {"largest_longitudinal_e_C_per_m2": 0.06, "largest_longitudinal_d_pC_per_N": 0.5, "largest_shear_d_pC_per_N": 0.8, "size_of_hydrostatic_d_pC_per_N": 0.0, "largest_longitudinal_g_mV_m_per_N": 4.8, "largest_thickness_coupling_k2_percent": 0.0, "largest_shear_thickness_coupling_k2_percent": 0.0, "largest_clamped_film_e31f_C_per_m2": 0.06, "largest_harvesting_figure_GPa": 0.03, "e_C_per_m2": {"e14": -0.06}, "d_pC_per_N": {"d14": -0.8}, "elastic_constants_GPa": {"C11": 138, "C12": 78.1, "C44": 72.1}}, "ground_state": {"method": "r²SCAN", "program": "dft", "energy_above_hull_meV_per_atom": 0, "magnetic_order": "none"}, "notes_on_the_results": {"notes": ["The longitudinal e is largest in size along [111], at −0.06 C/m². Of that, −0.07 comes from the electrons with the atoms held, and +0.01 from the atoms' shifts.", "A plate's most nearly longitudinal thickness vibration has a coupling k² of under 0.1%, however the plate is cut. A shear thickness vibration's k² is under 0.1% in any cut.", "In a film that its substrate holds in the plane, the transverse coefficient e₃₁,f, which is the charge on its faces for a stretch in the plane, is up to 0.06 C/m² in size, with the film's normal along [001]. With that normal, e₃₁,f is −0.06 C/m² for a stretch along (x, y, z) = (0.71, 0.71, 0.00), against +0.06 for one across that. Of the −0.06, −0.06 comes from the electrons with the atoms held, and 0.00 from the atoms' shifts. The harvesting figure e₃₁,f²/ε is under 0.1 GPa.", "In size, the largest longitudinal d is 0.5 pC/N, along [111]. The largest voltage coefficient g of a plate with electrodes on its faces, which is d over the free crystal's permittivity, both along its normal, is 4.8 mV m/N, along [111]. The largest shear coefficient of any cut is 0.8 pC/N in size, with the field along [001], and the shear in the plane normal to the field. The crystal isn't polar, so an equal pressure on all sides gives no polarisation.", "No total e here reaches 0.1 C/m², and two programs' values can differ by 0.02 C/m², so e and the figures that follow from it are rough."]}, "run_times": {"this_property": ["r²SCAN DFPT Γ-point phonons, permittivity and Born charges with their ground state (14 atoms, 4×4×4 k-mesh, further k-points of its own for the field's response): 27 s on 16 vCPUs (AMD EPYC).", "r²SCAN single point with Berry-phase polarisation, 3 runs (14 atoms, 5×5×5 k-mesh): 10 to 17 s each on 4 vCPUs (AMD EPYC), summing to 44 s.", "Together these used 10 vCPU-minutes."]}}